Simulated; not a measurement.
{"formula": "NbWO5", "space_group": "C2/c", "property": "band gap", "method": {"name": "HSE06, without phonons or spin–orbit coupling", "program": "dft", "known_error": "In our one test on a magnet of a 4d or 5d metal HSE06's gap was about 2 eV wider than the measured one, and in 44 magnetic insulators of 3d metals it missed by 0.7 eV on average."}, "notes": ["Whether the gap is direct is judged in the zone of the magnetic cell, which is twice as large as the crystal's primitive cell and folds its bands.", "Spin–orbit coupling, which is left out, may change this gap.", "An atomic sphere holds only a third to three quarters of a 4d or 5d ion's spin.", "The remaining notes are on the crystal's structure and ground state.", "The gap in r²SCAN+U may be too narrow, but a U on Mo or W can also open a gap in a crystal that is really a metal.", "The magnetic orders were compared without spin–orbit coupling, which is strong on W, and can change which is lowest.", "r²SCAN+U can choose the wrong magnetic order, or give one to a crystal that really has none.", "A U can give moments to a compound with one d electron that really has none, as it does the metal SrVO₃, and VO₂, whose ions really pair."], "caution": "Some of these results are doubtful; see the notes after them.", "values": {"band_gap_eV": 1.05, "gap_type": "indirect, but nearly direct", "least_direct_gap_eV": 1.06, "band_gap_with_spin_orbit_eV": null, "sizes_of_the_largest_moments_within_atomic_spheres_μB": {"W": 0.4}}, "structure": {"cell": {"a": 8.444, "b": 6.241, "c": 7.198, "beta": 115.28}, "sites": [["Nb", "4e", 0, 0.4767, 0.25], ["W", "4a", 0, 0, 0], ["O", "4e", 0, 0.142, 0.25], ["O", "8f", 0.0183, 0.3141, 0.9512], ["O", "8f", 0.2438, 0.032, 0.633]], "relaxed_in": "r²SCAN+U (U = 3 eV on W)", "starting_structure": "a calculated one from the Alexandria database"}, "ground_state": {"method": "r²SCAN+U", "program": "dft", "energy_above_hull_meV_per_atom": 32, "band_gap_eV": 1.31, "band_gap_with_spin_orbit_eV": 1.24, "magnetic_order": "antiferromagnetic"}, "notes_on_the_results": {"notes": ["HSE06 can hold up moments and open a false gap in a compound of a 4d or 5d metal that is really a metal, as many ruthenates and molybdates are.", "HSE06 with spin–orbit coupling isn't set up here for magnets. The change that the coupling makes in r²SCAN+U would leave a gap of 0.98 eV, but what it does to this partly filled shell there needn't hold in HSE06.", "The remaining notes are on the crystal's structure and ground state.", "Two compounds that might be among its lowest competing phases, W₈O₂₁ (from the Materials Project, space group Pbam, with 116 atoms in its primitive cell) and W₂₅O₇₃ (from the Materials Project, space group P2/c, with 196 atoms in its primitive cell), went uncalculated, so the energy above the hull may be too low."]}, "run_times": {"this_property": ["HSE06 single point with band energies, 2 runs (28 atoms, 30 k-points, bands at 9 k-points, spin-polarised): 8.1 to 9.0 min each on 16 vCPUs (AMD EPYC).", "PBEsol+U single point, 2 runs (28 atoms, 9 k-points, spin-polarised): 7 to 9 s each on 4 vCPUs (AMD EPYC).", "PBEsol+U search for the lowest filling of the orbitals (28 atoms, 9 k-points, spin-polarised, light settings): 40 s on 4 vCPUs (AMD EPYC).", "Together these used 4.6 vCPU-hours."]}}